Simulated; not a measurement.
{"formula": "Zr2CoRhAs2", "space_group": "Pm", "property": "orbital make-up of the electronic states", "method": {"name": "r²SCAN, with Löwdin's projections of the states", "program": "our DFT code", "known_error": "In our tests on 61 crystals, our DFT code and VASP agreed within 0.05 eV on a centre and 1 point on a share nine times in ten, but another choice of orbitals often changes a share by 10 to 60% of itself, and typically moves a centre by 0.1 eV, or by 0.3 for an early metal's d and 0.7 for a metal's p."}, "notes": ["Our DFT code projects the states on free atoms' orbitals, made orthogonal by Löwdin's method, and our own script averages over energy, so counts and shares are approximate.", "A shell's centre is the mean energy of the middle 80% of its filled states, over all its element's atoms, and its marks are the means around their 10% and 90% points. Its count includes its share of the bonds, so a formally empty shell has one too.", "Energies are from the valence-band top, and states are counted down to −12 eV, or −17 for Zr 4d, As 4s and As 4p. A shell may have gaps between its marks, so its centre is a mean and needn't be a level. Weight in a distant band can pull a mark far out, and the centre too.", "The shares of the highest filled and the lowest empty state are means over any states that are degenerate with them. Those within 0.3 eV can differ, since a flatter band nearby can outweigh that state.", "The rest of the states lies in shells that aren't named, such as most elements' outer s, or in no orbital, as between the atoms. Most metals' empty p shells aren't projected on, so their neighbours' counts and shares take in part of that weight.", "The remaining notes are on the crystal's structure and ground state.", "r²SCAN puts the magnetic metals Cr, Fe and Co too low in energy beside many of their compounds, so one that has been made can seem unstable, most of all where that element is among its competing phases.", "The gap in r²SCAN is typically 20 to 30% too narrow, by our tests."], "values": {"filled_shells": {"Zr 4d": {"electrons_per_atom": 3.0, "centre_eV": -2.33, "lower_mark_eV": -6.2, "upper_mark_eV": -0.5}, "Co 3d": {"electrons_per_atom": 8.0, "centre_eV": -1.41, "lower_mark_eV": -3.1, "upper_mark_eV": -0.6}, "Rh 4d": {"electrons_per_atom": 8.3, "centre_eV": -2.81, "lower_mark_eV": -4.7, "upper_mark_eV": -1.3}, "As 4s": {"electrons_per_atom": 1.5, "centre_eV": -11.49, "lower_mark_eV": -11.9, "upper_mark_eV": -8.8}, "As 4p": {"electrons_per_atom": 3.8, "centre_eV": -3.67, "lower_mark_eV": -5.3, "upper_mark_eV": -0.9}}, "shares_within_0.3_eV_of_the_valence_band_top_percent": {"Zr 4d": 42, "Co 3d": 28, "As 4p": 16, "Rh 4d": 9, "the rest": 5}, "shares_within_0.3_eV_of_the_conduction_band_bottom_percent": {"Zr 4d": 36, "Co 3d": 36, "As 4p": 12, "Rh 4d": 10, "As 4s": 1, "the rest": 4}, "shares_of_the_highest_filled_state_percent": {"Zr 4d": 62, "As 4p": 15, "Co 3d": 11, "Rh 4d": 7, "the rest": 5}, "shares_of_the_lowest_empty_state_percent": {"Co 3d": 43, "Zr 4d": 35, "As 4p": 10, "Rh 4d": 10, "the rest": 2}}, "structure": {"cell": {"a": 7.292, "b": 4.194, "c": 13.94, "beta": 99.76}, "sites": [["Zr", "1a", 0, 0, 0], ["Zr", "1a", 0.2407, 0, 0.7484], ["Zr", "1a", 0.4882, 0, 0.4875], ["Zr", "1a", 0.7518, 0, 0.2484], ["Zr", "1b", 0.2354, 0.5, 0.2462], ["Zr", "1b", 0.4805, 0.5, 0.9935], ["Zr", "1b", 0.7386, 0.5, 0.7442], ["Zr", "1b", 0.9891, 0.5, 0.4877], ["Co", "1a", 0.0563, 0, 0.1851], ["Co", "1a", 0.3007, 0, 0.9333], ["Co", "1a", 0.8042, 0, 0.4295], ["Co", "1b", 0.3013, 0.5, 0.4283], ["Rh", "1a", 0.5504, 0, 0.6795], ["Rh", "1b", 0.0519, 0.5, 0.6807], ["Rh", "1b", 0.5548, 0.5, 0.1836], ["Rh", "1b", 0.8036, 0.5, 0.9343], ["As", "1a", 0.1178, 0, 0.3688], ["As", "1a", 0.3591, 0, 0.1192], ["As", "1a", 0.6066, 0, 0.8723], ["As", "1a", 0.8626, 0, 0.6107], ["As", "1b", 0.1217, 0.5, 0.8728], ["As", "1b", 0.3608, 0.5, 0.6103], ["As", "1b", 0.6171, 0.5, 0.3726], ["As", "1b", 0.8758, 0.5, 0.1244]], "relaxed_in": "r²SCAN", "starting_structure": "a calculated one from the Open Quantum Materials Database"}, "ground_state": {"method": "r²SCAN", "program": "our DFT code", "energy_above_hull_meV_per_atom": 20, "magnetic_order": "none"}, "run_times": {"this_property": ["Our DFT code, r²SCAN single point with density of states (24 atoms, 72 k-points, 416-point k-mesh for the density of states): 3.6 min on 16 vCPUs (AMD EPYC)."]}}